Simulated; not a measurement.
{"material": "Pmmn Cu₃Sn(100) on R-3m Bi(0001)", "family": "joints between two conductors", "design": {"substrate": "Bi", "film": "Cu3Sn", "fit": 1}, "method": "One abrupt interface between two stoichiometric slabs in vacuum, at 0 K, with the film strained to the substrate. Indices are on the axes of each space group's standard setting. Each crystal was relaxed beforehand in r²SCAN+rVV10 in VASP. The learned potential PET-MAD ranked its faces and endings, and with D3 chose the arrangement, and but for magnetic metals and some other magnets set the film's thinning and inner displacements and each slab's far face, which DFT holds as they are. r²SCAN+rVV10 in our DFT code (PAW, 480 eV, dipole correction) relaxed up to 6 Å on each side of the interface, and the same atoms of each slab alone, for up to three pairs of endings. The values are those of the pair with the highest work of separation less the cost of its two cuts, which is the potential's less what the bare slabs gain in DFT.", "check_against_measurements": {"summary": "The works were compared with published values for 30 pairs. The 6 pairs of solid elements, whose values rest on estimated surface energies, were 0.27 J/m² off (root mean square), but the 24 of a metal on a carbide, nitride or boride, mostly measured as liquid drops and then raised by 28% (the median by which the solid metals' calculated surface energies exceed their liquids' measured surface tensions), were 1.3 J/m² too high on average, and their differences hardly beat predicting none (1.15 against 1.26 J/m²). The work functions of 41 faces, nearly all of elements, were 0.31 eV off, and 0.11 eV too low on average. Works between other compounds, and the distance, are unchecked. About a fifth of the library was added after this comparison: most of its magnets, ordered alloys and semimetals, every crystal of over 24 atoms, and those with Pr, Nd or a noble gas.", "properties": {"work of separation": {"bar": "missed, with an error in a change of 1.18 J/m², against a bar of 0.45 and 1.44 for predicting no change", "least_change_taken_as_resolved": "1.45 J/m²"}, "contact potential": {"bar": "missed, with an error in a change of 0.41 eV, against a bar of 0.30 and 0.82 for predicting no change", "least_change_taken_as_resolved": "0.45 eV"}}}, "warnings": ["Nothing tests how far the two crystals would react in time, or whether this interface could be grown. Other faces, endings or oxygen contents can give very different values."], "caution": "Some of these results are doubtful; see the notes after them.", "substrate": {"formula": "Bi", "space_group": "R-3m", "lattice_lengths_A": [4.524, 4.524, 12.052], "face": "(0001)", "cells_in_the_ending": 1, "outer_planes_before_relaxing": "Bi, Bi at 1.6 Å", "bare_work_function_eV": 4.14}, "film": {"formula": "Cu3Sn", "space_group": "Pmmn", "lattice_lengths_A": [4.282, 5.459, 4.757], "face": "(100)", "cells_in_the_ending": 1, "outer_planes_before_relaxing": "Cu₃Sn, Cu₃Sn at 2.1 Å", "on_the_relaxed_bare_face": "each element's outermost atom lies at a depth of 0.0 Å for Sn and 0.4 Å for Cu", "note": "The lattice lengths are the unstrained crystal's, and the bare levels the strained film's.", "bare_work_function_eV": 4.63}, "fit": "3 cells of Cu₃Sn(100) on 4 of Bi(0001), with [001] along [1-210], in 70.9 Å² and 96 atoms; the film is strained by −4.3% and −4.9% in the plane and +5.5% along its normal", "values": {"work_of_separation_J_per_m2": 0.67, "shortest_distance_across_A": 2.9, "contact_potential_eV": 0.49}, "standard_errors": {}, "definitions": {"work_of_separation_J_per_m2": "The energy to part the interface into two relaxed slabs, with the film still strained.", "shortest_distance_across_A": "The shortest distance between an atom of the substrate and one of the film.", "contact_potential_eV": "The film's work function less the substrate's, on the bare faces that join."}, "search": ["the learned potential PET-MAD, with D3's dispersion, relaxed 32 placings, and has a work of separation of 0.81 J/m² for this one", "Bi ends, before relaxing and in one cell of its face, in Bi, Bi at 1.6 Å", "Cu₃Sn ends, before relaxing and in one cell of its face, in Cu₃Sn, Cu₃Sn at 2.1 Å"], "other_endings": [], "bonding": "shortest distance across 2.90 Å (Cu–Bi, the film's atom first); contacts within 1.17 times their covalent radii and 0.7 Å of both atoms' shortest: Cu–Bi 8.5 per nm² at 2.90–3.00 Å, Sn–Bi 2.8 per nm² at 3.18–3.19 Å", "structure": {"cell_A": [[4.524, 0.0, 0.0], [0.0, 15.671, 0.0], [0.0, 0.0, 38.4]], "symbols": "Bi Bi Bi Bi Bi Bi Bi Bi Bi Bi Bi Bi Bi Bi Bi Bi Bi Bi Bi Bi Bi Bi Bi Bi Cu Cu Cu Sn Cu Cu Cu Sn Cu Cu Cu Sn Cu Cu Cu Sn Cu Cu Cu Sn Cu Cu Cu Sn Cu Cu Cu Sn Cu Cu Cu Sn Cu Cu Cu Sn Cu Cu Cu Sn Cu Cu Cu Sn Cu Cu Cu Sn Cu Cu Cu Sn Cu Cu Cu Sn Cu Cu Cu Sn Cu Cu Cu Sn Cu Cu Cu Sn Cu Cu Cu Sn", "substrate_atoms": 24, "positions_from_the_learned_potential_A": [[4.52, 2.62, 7.21], [2.25, 3.92, 8.81], [2.26, 1.3, 11.36], [0.01, 2.6, 12.97], [4.45, 15.65, 15.53], [2.16, 1.44, 17.11], [2.26, 6.53, 7.21], [4.52, 7.84, 8.81], [4.52, 5.22, 11.36], [2.25, 6.51, 12.95], [2.41, 3.93, 15.29], [0.17, 5.34, 16.84], [4.52, 10.45, 7.21], [2.25, 11.76, 8.81], [2.26, 9.14, 11.36], [0.01, 10.46, 12.96], [4.36, 7.86, 15.15], [2.09, 9.01, 16.87], [2.26, 14.37, 7.21], [4.52, 0.01, 8.81], [4.52, 13.06, 11.36], [2.26, 14.38, 12.99], [2.35, 11.69, 15.39], [0.12, 12.95, 17.1], [1.88, 9.79, 30.82], [4.2, 8.49, 30.81], [4.2, 5.86, 30.81], [1.93, 7.17, 31.19], [3.46, 7.17, 28.65], [1.17, 8.43, 28.66], [1.17, 5.92, 28.66], [3.44, 9.78, 28.63], [1.85, 9.78, 26.42], [4.2, 8.49, 26.41], [4.2, 5.85, 26.41], [1.93, 7.17, 26.39], [3.5, 7.17, 24.16], [1.16, 8.46, 24.15], [1.14, 5.88, 24.17], [3.43, 9.78, 24.17], [1.9, 9.77, 21.88], [4.2, 8.51, 21.93], [4.18, 5.82, 21.91], [1.91, 7.16, 21.91], [3.49, 7.18, 19.72], [1.22, 8.44, 19.63], [1.13, 5.9, 19.64], [3.53, 9.81, 19.58], [1.88, 4.56, 30.82], [4.2, 3.27, 30.81], [4.2, 0.64, 30.81], [1.93, 1.95, 31.19], [3.46, 1.95, 28.65], [1.17, 3.2, 28.66], [1.17, 0.7, 28.66], [3.44, 4.56, 28.63], [1.85, 4.56, 26.42], [4.2, 3.27, 26.41], [4.2, 0.63, 26.41], [1.93, 1.95, 26.39], [3.5, 1.95, 24.17], [1.15, 3.24, 24.18], [1.15, 0.66, 24.18], [3.42, 4.56, 24.18], [1.85, 4.56, 21.96], [4.17, 3.28, 21.93], [4.19, 0.61, 21.94], [1.91, 1.95, 21.95], [3.43, 1.95, 19.68], [1.11, 3.22, 19.71], [1.13, 0.68, 19.7], [3.36, 4.55, 19.59], [1.88, 15.01, 30.82], [4.2, 13.71, 30.81], [4.2, 11.08, 30.81], [1.93, 12.4, 31.19], [3.46, 12.4, 28.65], [1.17, 13.65, 28.66], [1.17, 11.14, 28.66], [3.44, 15.01, 28.63], [1.85, 15.01, 26.42], [4.2, 13.72, 26.41], [4.2, 11.07, 26.41], [1.93, 12.4, 26.39], [3.52, 12.39, 24.18], [1.16, 13.68, 24.17], [1.16, 11.1, 24.17], [3.42, 15.01, 24.18], [1.87, 15.01, 21.94], [4.21, 13.73, 21.95], [4.22, 11.06, 21.95], [1.94, 12.4, 21.94], [3.51, 12.4, 19.71], [1.17, 13.68, 19.7], [1.23, 11.15, 19.69], [3.41, 15.01, 19.62]], "relaxed_positions_A": [[4.52, 2.62, 7.21], [2.25, 3.92, 8.81], [2.26, 1.3, 11.36], [0.01, 2.61, 12.99], [4.42, 15.64, 15.52], [2.14, 1.43, 17.11], [2.26, 6.53, 7.21], [4.52, 7.84, 8.81], [4.52, 5.22, 11.36], [2.24, 6.53, 12.96], [2.42, 3.93, 15.31], [0.2, 5.37, 16.84], [4.52, 10.45, 7.21], [2.25, 11.76, 8.81], [2.26, 9.14, 11.36], [0.01, 10.48, 12.98], [4.34, 7.86, 15.14], [2.06, 9.02, 16.86], [2.26, 14.37, 7.21], [4.52, 0.01, 8.81], [4.52, 13.06, 11.36], [2.25, 14.39, 13.01], [2.37, 11.7, 15.39], [0.13, 12.95, 17.11], [1.87, 9.79, 30.91], [4.19, 8.49, 30.9], [4.19, 5.86, 30.9], [1.92, 7.18, 31.28], [3.46, 7.17, 28.75], [1.16, 8.43, 28.75], [1.16, 5.92, 28.75], [3.43, 9.79, 28.72], [1.84, 9.78, 26.51], [4.2, 8.49, 26.5], [4.2, 5.85, 26.5], [1.93, 7.17, 26.49], [3.5, 7.18, 24.22], [1.15, 8.46, 24.21], [1.14, 5.89, 24.22], [3.41, 9.78, 24.25], [1.89, 9.78, 21.92], [4.19, 8.52, 21.98], [4.18, 5.82, 21.93], [1.9, 7.16, 21.93], [3.49, 7.18, 19.73], [1.22, 8.44, 19.64], [1.13, 5.9, 19.64], [3.53, 9.81, 19.58], [1.87, 4.56, 30.91], [4.19, 3.27, 30.9], [4.19, 0.64, 30.9], [1.92, 1.95, 31.28], [3.46, 1.95, 28.75], [1.16, 3.21, 28.75], [1.16, 0.7, 28.75], [3.43, 4.56, 28.72], [1.84, 4.56, 26.51], [4.2, 3.27, 26.5], [4.2, 0.63, 26.5], [1.93, 1.95, 26.49], [3.5, 1.95, 24.23], [1.14, 3.24, 24.24], [1.14, 0.66, 24.23], [3.41, 4.57, 24.25], [1.84, 4.56, 22.0], [4.17, 3.29, 21.99], [4.18, 0.61, 21.99], [1.9, 1.95, 21.96], [3.45, 1.95, 19.71], [1.1, 3.22, 19.73], [1.13, 0.67, 19.73], [3.36, 4.55, 19.59], [1.87, 15.01, 30.91], [4.19, 13.71, 30.9], [4.19, 11.08, 30.9], [1.92, 12.4, 31.28], [3.46, 12.4, 28.75], [1.16, 13.65, 28.75], [1.16, 11.14, 28.75], [3.43, 15.01, 28.72], [1.84, 15.01, 26.51], [4.2, 13.72, 26.5], [4.2, 11.08, 26.5], [1.93, 12.4, 26.49], [3.52, 12.39, 24.23], [1.15, 13.69, 24.23], [1.15, 11.11, 24.23], [3.42, 15.01, 24.26], [1.87, 15.02, 21.99], [4.21, 13.74, 21.97], [4.21, 11.05, 22.0], [1.93, 12.4, 21.97], [3.52, 12.4, 19.73], [1.19, 13.69, 19.71], [1.24, 11.14, 19.72], [3.42, 15.01, 19.61]], "largest_force_eV_per_A": 0.013}, "notes_on_the_results": {"warnings": ["Bi has few states at its Fermi level, which its faces, strain or doping can therefore move, and it's calculated without spin–orbit coupling."]}, "run_times": ["structure search with the learned potential PET-MAD and D3 (96 atoms): 100 s on 16 vCPUs (Intel Xeon).", "r²SCAN+rVV10 relaxation of a slab in our DFT code, 3 runs (24 to 96 atoms): 40 to 287 s each on 16 vCPUs (AMD EPYC).", "r²SCAN+rVV10 single point of a slab in our DFT code (96 atoms): 526 s on 60 vCPUs (Intel Xeon).", "r²SCAN+rVV10 single point of a slab in our DFT code, 2 runs (24 to 72 atoms): 74 to 314 s each on 16 vCPUs (AMD EPYC)."]}